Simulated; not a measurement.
{"formula": "KPr(CO3)2", "space_group": "C2/c", "property": "refractive index and optical absorption", "method": {"name": "r²SCAN by independent particles, moved to HSE06's gap, without excitons, local fields, phonons or spin–orbit coupling", "program": "our DFT code", "known_error": "We have no test with 4f electrons held in the core, and in our tests on 54 other crystals with direct gaps over 1.2 eV, it missed the refractive index measured below the gap by 3% on average."}, "notes": ["Local fields, which are strong in a molecule or a molecular ion, would lower the index most along its bonds, and can halve the birefringence, though they hardly changed a carbonate's. The 4f electrons of Pr are held in the core, so every transition from or to them is missing, and the real crystal can absorb light below these onsets.", "The onsets share the error of HSE06's gap. In our tests on 19 crystals other than halides to which it gave over 6 eV, HSE06 missed the measured gap, mostly an edge of absorption, by 0.65 eV on average, and was usually too narrow.", "Coordinates of k are in the reciprocal axes of the conventional cell.", "The remaining notes are on the crystal's structure and ground state.", "Pr is calculated as trivalent, with its 4f electrons held in the core, so their moment and levels are left out. Its PAW file is pslibrary's, regenerated with an added f projector that was set by agreement with VASP.", "Pr's filled 4f level can really lie above the anions' bands, and narrow the gap greatly.", "The gap in r²SCAN is usually too narrow, unless a real 4f level lies inside it."], "values": {"refractive_index_at_long_wavelengths": 1.63, "electronic_permittivity": 2.67, "refractive_index_at_589_nm": 1.65, "refractive_index_at_589_nm_by_polarisation": {"at 24° from c": 1.56, "at 46° from a": 1.69, "along b": 1.69}, "birefringence_at_long_wavelengths": 0.126, "birefringence_at_589_nm": 0.132, "abbe_number": 57, "onset_of_direct_absorption_at_1_per_μm_eV": 6.82, "onset_above_band_gap_eV": 0.8, "onset_of_direct_absorption_at_10_per_μm_eV": 7.43, "direct_absorption_at_589_nm_per_μm": 0, "efficiency_of_an_ideal_solar_cell_0.5_μm_thick_by_direct_absorption_percent": 0.0}, "structure": {"cell": {"a": 8.665, "b": 9.88, "c": 7.1, "beta": 111.64}, "sites": [["K", "4e", 0, 0.1299, 0.25], ["Pr", "4e", 0, 0.602, 0.25], ["C", "8f", 0.2366, 0.3822, 0.2705], ["O", "8f", 0.0939, 0.3853, 0.1192], ["O", "8f", 0.1706, 0.2213, 0.699], ["O", "8f", 0.2248, 0.0148, 0.6114]], "relaxed_in": "r²SCAN", "starting_structure": "a calculated one from the Alexandria database"}, "ground_state": {"method": "r²SCAN", "program": "our DFT code", "energy_above_hull_meV_per_atom": 0, "magnetic_order_without_4f_moments": "none"}, "notes_on_the_results": {"notes": ["Every transition is moved up by 1.26 eV, which makes the least direct gap 6.02 eV, as in HSE06. That is also its band gap.", "The transition across r²SCAN's least direct gap, at the zone-boundary point k = (0, 1, 0), is forbidden or nearly so: its Kane energy 2|p|²/m is under 0.01 eV. The first transition at that point whose mean Kane energy is 1 eV or more lies 1.00 eV higher.", "Direct absorption that is under 1 per μm, but can still matter in a thick piece, begins at the least direct gap of 6.02 eV.", "Some polarisation reaches 1 per μm at 6.78 eV, and at 6.94 eV all of them do, a spread of 0.17 eV. The first polarisation lies along b and the last along c, 90° apart.", "Up to 13 eV, the mean ε₂, smoothed by 0.1 eV, has peaks of 2.8 at 8.0 eV, 4.1 at 8.9 eV and 1.9 at 12.0 eV."]}, "run_times": {"this_property": ["Our DFT code, HSE06 single point with band energies (20 atoms, 3×3×3 k-mesh, bands at 5 k-points): 2.5 min on 16 vCPUs (Intel Xeon).", "Our DFT code, r²SCAN single point with independent-particle optics (20 atoms, 84 k-points, 135 bands, k·p interpolation between the k-points): 2.0 min on 4 vCPUs (Intel Xeon).", "Our DFT code, r²SCAN single point with independent-particle optics (20 atoms, 84 k-points, 1 k-point for the optics, 49 empty bands): 46 s on 4 vCPUs (Intel Xeon).", "Together these used 51 vCPU-minutes."]}}